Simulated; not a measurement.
{"film": "amorphous In–Ga–Zn oxide (In:Ga:Zn = 2:1:1)", "defect": "an oxygen vacancy", "method": "Plane-wave PAW DFT in VASP 6.6.1, with the potentials In_d, Ga_d_GW, Zn, O and H, at 450 eV, in a periodic amorphous cell of about 72 metal atoms, made self-consistent at the one k-point (¼, ¼, ¼). Each run begins with a rough one in PBEsol, which in a charged cell gives a BRMIX warning, as it starts from neutral atoms. Every run is a single point at a structure that r²SCAN relaxed in our DFT code, in a cell that a learned potential had quenched. A defect's structure is a minimum from a search about one site. It needn't be the lowest there, nor its charge the stable one. The cell has one defect for about 100 O, and a uniform background cancels any charge. Its O are matched to the perfect film's by the least movement, which also names any vacant site, and a distance from the defect is from the nearest of that site and its H. r²SCAN and LAK are meta-GGAs, and HSE06 is a screened hybrid. A quadrupole coupling, as NMR sees it, is C_Q = eQV_zz/h, where V_zz is the largest principal value in size of the electric field gradient at the nucleus, with the atoms at rest and no spin. η is that tensor's asymmetry, from 0 to 1, and near 1 the sign of C_Q means little. Q is 2.85783 for ²H, −25.58 for ¹⁷O, 772 for ¹¹⁵In, 107 for ⁷¹Ga and 122 for ⁶⁷Zn, in mb (Pyykkö, Mol. Phys. 116, 1328, 2018), the last good to 8%. The cores are frozen, so their polarisation is left out. The atoms described are any H, any hydroxyl's O, the nearest metal to any H on metal and, where electrons are trapped, the nearby metal or pair of metals whose spheres gain most s electrons in r²SCAN. Beside an H, those must also match the metals that hold the electrons in our DFT code. If that leaves no O or no metal, the most changed one is added, which is that within 4 Å whose 1s level the defect moves most, up or down. In, Ga and Zn count as bonded to O within 2.65, 2.35 and 2.5 Å, and to H within 2.45, 2.2 and 2.25, and H to O within 1.3.", "film's_making": "The film is modelled by 8 cubic, periodic and stoichiometric cells of 171 atoms, with no surface and no hydrogen of their own. A learned potential cooled each from a melt, at 10 K/ps from 1,900 to 700 K, at no pressure. r²SCAN relaxed the cells to zero pressure, though a cube keeps a shear stress of about 1 GPa, and aged them: it put a vacancy (neutral, and +2) or a proton at each O, or a hydride beside each metal atom, relaxed, undid that and relaxed again, and kept any form that was over 0.04 eV lower with no O–O or metal–metal bond. A wider search can still find lower ones. A sputtered or ALD film isn't made so, and its structure may differ.", "known_errors": "Against PySCF's r²SCAN with all electrons in 11 small molecules, the gradients at In, Ga and Zn were on average 10 to 12% too small with the usual potentials, and 2 to 4% with semicore ones, which free the next s and p shells. With either they were about 4% too small at O, and 3% too large at H. In four cells of amorphous InGaZnO₄, semicore potentials raised In's by 10%, Ga's by 9% and Zn's by 4%. No value here is corrected for that. In five defects' cells with the usual potentials, a cutoff of 600 eV or four k-points moved an element's in r²SCAN by under 1% on average. No larger cell was tried, and no second code has repeated a film.", "lab_check": "Against seven measured couplings of Zn, Ga and O in crystalline oxides and hydroxides, r²SCAN's median miss was 20%, which misses our bar of 15%, LAK's 20% and HSE06's 18%. r²SCAN's were 20 to 26% too small at three Ga, 43% at the one Zn, and up to 17% too large at three O. With semicore potentials, which we tried afterwards, its median miss was 18%. We found none at In or H, or in a film.", "series": "Quadrupole couplings: oxygen vacancies in amorphous In–Ga–Zn oxide (In:Ga:Zn = 2:1:1)", "cell": {"name": "cell 7, site 111", "atoms_with_no_defect": "In36 Ga18 Zn18 O99", "side_Å": 13.11, "film's_density_g/cm³": 6.1}, "charge": "0", "metals_about_the_vacant_site_in_the_perfect_film": "In3Zn", "atoms_within_4_Å_of_the_defect_or_described_below,_by_their_numbers_in_this_cell,_xyz_in_Å": "the vacant site: 0.00 0.00 0.00; In 23: -0.69 1.43 -0.93; In 27: -1.34 -0.38 1.48; Zn 61: 1.21 -0.58 -1.63; In 24: 1.92 0.19 1.72; O 106: 0.10 0.93 2.47; O 139: 2.63 0.07 -0.32; O 166: -0.30 -2.36 1.62; O 169: 0.41 0.77 -2.83; O 158: 0.39 -2.65 -1.36; O 83: 1.60 2.51 -0.83; O 147: -2.71 0.90 -1.39; O 118: -2.27 -2.23 -0.35; O 164: -0.88 3.15 0.46; Ga 38: -0.75 -3.23 0.03; O 79: 2.54 -1.76 1.68; O 111: -3.25 0.68 1.70; Ga 53: 0.89 3.72 0.38; O 136: -1.62 -1.43 -3.24; O 107: -0.66 3.12 -2.34; Ga 36: 3.44 1.67 -1.04", "about_this_form": ["In r²SCAN this form's highest filled level lies 0.3 to 0.7 eV under the conduction edge. "], "nuclei": [{"nucleus": "¹⁷O of atom 139", "is": "the most changed O within 4 Å", "neighbours_(and_how_many_O_each_metal_has)": "Ga at 1.94 Å (5 O), Zn at 2.04 Å (4 O), Zn at 2.13 Å (4 O), In at 2.16 Å (4 O)", "from_the_defect_Å": 2.65, "in_the_perfect_film": "Ga at 1.88 Å (5 O), Zn at 2.08 Å (4 O), Zn at 2.10 Å (5 O), In at 2.15 Å (5 O)", "moved_from_there_Å": 0.18, "in_the_perfect_film_in_r²SCAN": {"C_Q_MHz": -2.63, "η": 0.85}, "C_Q_MHz": {"r²SCAN": 2.34, "LAK": 2.24, "HSE06": 2.5}, "η": {"r²SCAN": 0.43, "LAK": 0.48, "HSE06": 0.36}}, {"nucleus": "¹¹⁵In of atom 27", "is": "a metal with a share of the trapped electrons", "neighbours": "O at 2.18, 2.20, 2.22 and 2.23 Å; nearest metal In at 3.09 Å", "from_the_defect_Å": 2.04, "in_the_perfect_film": "O at 2.17, 2.17, 2.17, 2.17, 2.19 and 2.59 Å; nearest metal In at 3.19 Å", "moved_from_there_Å": 0.16, "s_electrons_gained_in_r²SCAN": 0.1, "in_the_perfect_film_in_r²SCAN": {"C_Q_MHz": 164, "η": 0.89}, "C_Q_MHz": {"r²SCAN": 137, "LAK": 141, "HSE06": 148}, "η": {"r²SCAN": 0.74, "LAK": 0.85, "HSE06": 0.8}}, {"nucleus": "¹¹⁵In of atom 23", "is": "a metal with a share of the trapped electrons", "neighbours": "O at 2.14, 2.19, 2.22, 2.29 and 2.53 Å; nearest metal Zn at 2.85 Å", "from_the_defect_Å": 1.84, "in_the_perfect_film": "O at 2.11, 2.11, 2.13, 2.17, 2.18 and 2.43 Å; nearest metal Zn at 2.91 Å", "moved_from_there_Å": 0.3, "s_electrons_gained_in_r²SCAN": 0.09, "in_the_perfect_film_in_r²SCAN": {"C_Q_MHz": -138, "η": 0.29}, "C_Q_MHz": {"r²SCAN": -154, "LAK": -169, "HSE06": -168}, "η": {"r²SCAN": 0.47, "LAK": 0.42, "HSE06": 0.46}}], "other_atoms_within_4_Å": {"columns": "the atom (and its neighbours), its distance from the defect in Å, C_Q in MHz in the perfect film in r²SCAN, the same here in r²SCAN, LAK and HSE06, and η here in r²SCAN", "rows": ["Zn 61 (4 O, was 5 O) 2.11 -21.5 14.8 15.2 15.3 0.51", "In 24 (4 O, was 5 O) 2.58 179 -202 -199 -215 0.70", "O 106 (In2Ga) 2.64 5.94 6.57 6.18 6.81 0.65", "O 166 (In3Ga) 2.88 3.76 3.65 3.48 3.78 0.34", "O 169 (In2GaZn) 2.96 -4.56 -5.81 -5.54 -5.92 0.29", "O 158 (InGa2Zn) 3.00 2.95 1.89 1.79 2.00 0.81", "O 83 (In2Ga2) 3.09 -3.32 -3.20 -3.10 -3.32 0.29", "O 147 (In3Zn) 3.17 2.62 2.23 1.93 2.39 0.35", "O 118 (InGaZn, was In2GaZn) 3.20 -2.84 -3.39 -3.24 -3.59 0.17", "O 164 (In2Ga) 3.30 5.17 5.33 5.04 5.51 0.42", "Ga 38 (4 O) 3.32 14.4 10.3 10.2 10.6 0.93", "O 79 (In2Zn) 3.52 4.38 4.60 4.22 4.84 0.58", "O 111 (In2Zn2) 3.73 -1.98 -1.62 -1.50 -1.64 0.51", "Ga 53 (4 O) 3.85 -13.2 -14.1 -14.0 -14.7 0.64", "O 136 (InGaZn) 3.89 3.71 4.07 3.80 4.24 0.62", "O 107 (In3) 3.95 4.77 4.45 4.16 4.65 0.25", "Ga 36 (5 O) 3.97 -17.1 -13.9 -14.1 -14.7 0.27"]}, "run_times": ["r²SCAN ground state, with core levels and field gradients, in VASP, 2 runs (170 to 171 atoms): 644 to 690 s each on 16 vCPUs (AMD EPYC, Intel Xeon).", "LAK ground state, with core levels and field gradients, in VASP (170 atoms): 1,019 s on 16 vCPUs (AMD EPYC).", "HSE06 ground state, with core levels and field gradients, in VASP (170 atoms): 2,341 s on 16 vCPUs (AMD EPYC)."]}